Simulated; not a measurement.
{"formula": "PdCu3Au3", "space_group": "R-3", "property": "optical response and colour of a metal", "method": {"name": "r²SCAN", "program": "dft", "known_error": "In our tests on 21 metals, its reflectance near 633 nm missed the measured one by 4 percentage points in the median, but by 19 to 28 in copper, TiN and AuAl₂, and in an earlier test by 38 in VN."}, "notes": ["The spectrum is that of independent particles, without local fields or spin–orbit coupling. The free electrons' damping isn't calculated, but taken as 0.1 eV. The transitions between bands are smeared by 0.1 eV, and their lifetimes, which would smooth peaks and dips, are left out.", "A reflectance is a flat surface's at normal incidence, and the colour is that of its mirror reflection in daylight. They and ε are means over polarisations. The film is free-standing and has that mean ε, and the sunlight is AM1.5G. The sphere is far smaller than the wavelength, and a value for a range is a mean over photon energy.", "r²SCAN puts the filled d bands of Cu and Au too high, so any transitions from them begin too low, in a true metal by some tenths of an eV.", "The lowest plasmon is taken as the first energy at which ε₁ rises through zero with an ε₂ under 2, or under 5 if that zero is sharp."], "structure": {"cell": {"a": 7.288, "c": 13.394}, "sites": [["Pd", "6c", 0, 0, 0.2401], ["Cu", "18f", 0.0481, 0.2294, 0.9187], ["Au", "18f", 0.0304, 0.243, 0.4148]], "relaxed_in": "r²SCAN", "starting_structure": "a calculated one from the Alexandria database"}, "values": {"unscreened_plasma_energy_of_free_electrons_eV": 7.05, "least_unscreened_plasma_energy_over_polarisations_eV": 6.98, "polarisation_of_plasmon_and_onset": "none, as they are those of the mean ε", "lowest_plasmon_eV": null, "interband_onset_eV": null, "reflectance_percent": {"450 nm": 52, "550 nm": 59, "633 nm": 63, "650 nm": 63}, "permittivity_at_633_nm": {"ε1": -8.2, "ε2": 13}, "interband_ε2": {"0.5 eV": 31, "0.75 eV": 10, "1 eV": 5.6, "1.25 eV": 6.4, "1.5 eV": 10, "2 eV": 12, "3 eV": 8.9, "5 eV": 5.0}, "plasmonic_quality_−ε1/ε2_at_633_nm": 0.65, "colour_CIELAB": {"L*": 81, "a*": 1, "b*": 6, "C*": 6}, "sunlight_absorbed_by_an_opaque_piece_percent": 28, "daylight_through_a_10_nm_film_percent": 34, "width_of_hyperbolic_range_eV": 0.0, "absorption_of_a_small_sphere_in_water_um2_per_um3": {"400 to 700 nm": 24, "700 to 1350 nm": 4.7}, "mean_interband_ε2_from_800_to_2500_nm": 9.9}, "ground_state": {"method": "r²SCAN", "program": "dft", "energy_above_hull_meV_per_atom": 35, "magnetic_order": "none"}, "notes_on_the_results": {"notes": ["The free electrons' plasma energy is 7.05 eV (7.0 across c and 7.2 along c). The mean ε₁ first rises through zero at 6.43 eV, but with an ε₂ of 4.2 that is too damped to count as a plasmon. With such a loss a zero counts only if its width is under a fifth of its energy, and this one's width is more than that energy. The mean ε has no plasmon up to 24 eV.", "Up to 8 eV, the mean ε₂ of the transitions between bands has a local peak of 12 at 1.8 eV. It is already over 1 at 0.3 eV, the lowest energy that is looked at, so no onset is given.", "The absorption of a small sphere of it in water has no strong, clear peak between 0.5 and 5 eV, but rises to 84 μm² per μm³ by 5 eV. The sphere's plasmon needs ε₁ near −3.5 and a small ε₂.", "From 7.39 eV to 7.78 eV, ε₁ is negative for one polarisation and positive for another, and that is the widest of several such stretches. But to count as hyperbolic it has to be larger in size than ε₂ in both, and no such range is 0.05 eV wide. Within that stretch it comes nearest at 7.68 eV, where ε is −0.05 + 3.3i across c and 0.05 + 3.3i along c."]}, "run_times": {"this_property": ["r²SCAN single point with independent-particle optics (14 atoms, 7×7×7 k-mesh, 207 bands, k·p interpolation between the k-points): 1.7 min on 16 vCPUs (Intel Xeon)."]}}